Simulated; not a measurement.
{"formula": "Ca2W3O8", "space_group": "Cm", "property": "Raman spectrum", "method": {"name": "harmonic modes at Γ, from force constants and Born charges by perturbation theory in r²SCAN+U, and Raman tensors by perturbation theory in r²SCAN, with Placzek's formula for a powder's areas at 532 nm and 300 K, off resonance", "program": "The DFT code, with our own scripts for the modes, their symmetries and their areas", "known_error": "In our tests on 40 insulators, half of 110 measured Raman lines were met within 1.4%, and nine in ten within 7%; the line of largest area was the one that is measured strongest in 8 of 10 crystals (whose spectra we took from memory), and no efficiency was set against a measured one."}, "notes": ["Strongest means of largest area. Widths aren't calculated, and a narrow line may stand taller.", "Only a few kinds of bond are examined in naming a mode's motion, so it may also stretch others.", "Stability away from Γ wasn't calculated.", "The values leave out spin–orbit coupling.", "The remaining notes are on the crystal's structure and ground state.", "A U works against bonds between atoms of Mo or W, and favours moments in their place. There are such bonds in this crystal, whose energy above the hull may therefore be much too high, unless the competing phases have them too.", "In our tests on oxides, the gap in r²SCAN with a U missed measured ones by 0.5 eV on average, and was about as often too wide as too narrow."], "caution": "Some of these results are doubtful; see the notes after them.", "values": {"lines_allowed_by_symmetry": 36, "strongest_line_cm-1": 556, "strongest_line_percent_of_area": 11, "strongest_line_efficiency_1e-9_per_cm_per_sr": 450, "total_efficiency_1e-9_per_cm_per_sr": 4100, "lines": [{"frequency_cm-1": 136, "symmetry": "A″", "area_percent_of_strongest": "<1", "kinetic_energy_and_motion": "W 60%, Ca 27%"}, {"frequency_cm-1": 152, "symmetry": "A″", "area_percent_of_strongest": 8, "kinetic_energy_and_motion": "W 80%"}, {"frequency_cm-1": 159, "symmetry": "A′", "area_percent_of_strongest": 48, "kinetic_energy_and_motion": "W 65%, Ca 25%"}, {"frequency_cm-1": 180, "symmetry": "A′", "area_percent_of_strongest": 29, "kinetic_energy_and_motion": "Ca 66%, W 29%"}, {"frequency_cm-1": 186, "symmetry": "A″", "area_percent_of_strongest": 8, "kinetic_energy_and_motion": "Ca 47%, W 47%"}, {"frequency_cm-1": 203, "symmetry": "A′", "area_percent_of_strongest": 6, "kinetic_energy_and_motion": "Ca 49%, W 36%, O 15%"}, {"frequency_cm-1": 207, "symmetry": "A″", "area_percent_of_strongest": 16, "kinetic_energy_and_motion": "W 87%"}, {"frequency_cm-1": 224, "symmetry": "A′", "area_percent_of_strongest": 33, "kinetic_energy_and_motion": "Ca 48%, O 42%"}, {"frequency_cm-1": 230, "symmetry": "A′", "area_percent_of_strongest": 29, "kinetic_energy_and_motion": "Ca 64%, W 27%"}, {"frequency_cm-1": 261, "symmetry": "A′", "area_percent_of_strongest": 8, "kinetic_energy_and_motion": "Ca 48%, O 26%, W 25%"}, {"frequency_cm-1": 263, "symmetry": "A″", "area_percent_of_strongest": 3, "kinetic_energy_and_motion": "Ca 76%"}, {"frequency_cm-1": 290, "symmetry": "A′", "area_percent_of_strongest": 48, "kinetic_energy_and_motion": "W 49%, Ca 26%, O 25%"}, {"frequency_cm-1": 306, "symmetry": "A″", "area_percent_of_strongest": 20, "kinetic_energy_and_motion": "O 80%"}, {"frequency_cm-1": 309, "symmetry": "A′", "area_percent_of_strongest": 49, "kinetic_energy_and_motion": "O 63%, W 23%"}, {"frequency_cm-1": 335, "symmetry": "A″", "area_percent_of_strongest": 37, "kinetic_energy_and_motion": "O 86%"}, {"frequency_cm-1": 337, "symmetry": "A′", "area_percent_of_strongest": 69, "kinetic_energy_and_motion": "W 46%, O 39%, Ca 16%"}, {"frequency_cm-1": 362, "symmetry": "A″", "area_percent_of_strongest": 14, "kinetic_energy_and_motion": "O 94%; stretches W–O"}, {"frequency_cm-1": 366, "symmetry": "A′", "area_percent_of_strongest": 42, "kinetic_energy_and_motion": "O 83%"}, {"frequency_cm-1": 399, "symmetry": "A′", "area_percent_of_strongest": 7, "kinetic_energy_and_motion": "O 93%"}, {"frequency_cm-1": 406, "symmetry": "A″", "area_percent_of_strongest": 5, "kinetic_energy_and_motion": "O 97%; stretches W–O"}, {"frequency_cm-1": 427, "symmetry": "A″", "area_percent_of_strongest": 9, "kinetic_energy_and_motion": "O 94%; stretches W–O"}, {"frequency_cm-1": 430, "symmetry": "A′", "area_percent_of_strongest": 40, "kinetic_energy_and_motion": "O 93%"}, {"frequency_cm-1": 442, "symmetry": "A″", "area_percent_of_strongest": 11, "kinetic_energy_and_motion": "O 97%; stretches W–O"}, {"frequency_cm-1": 464, "symmetry": "A′", "area_percent_of_strongest": 22, "kinetic_energy_and_motion": "O 94%; stretches W–O"}, {"frequency_cm-1": 488, "symmetry": "A′", "area_percent_of_strongest": 26, "kinetic_energy_and_motion": "O 97%; stretches W–O"}, {"frequency_cm-1": 491, "symmetry": "A″", "area_percent_of_strongest": 14, "kinetic_energy_and_motion": "O 99%; stretches W–O"}, {"frequency_cm-1": 509, "symmetry": "A″", "area_percent_of_strongest": 8, "kinetic_energy_and_motion": "O 96%; stretches W–O"}, {"frequency_cm-1": 530, "symmetry": "A′", "area_percent_of_strongest": 50, "kinetic_energy_and_motion": "O 98%; stretches W–O"}, {"frequency_cm-1": 532, "symmetry": "A″", "area_percent_of_strongest": 14, "kinetic_energy_and_motion": "O 99%; stretches W–O"}, {"frequency_cm-1": 556, "symmetry": "A′", "area_percent_of_strongest": 100, "kinetic_energy_and_motion": "O 98%; stretches W–O"}, {"frequency_cm-1": 583, "symmetry": "A′", "area_percent_of_strongest": 38, "kinetic_energy_and_motion": "O 97%; stretches W–O"}, {"frequency_cm-1": 609, "symmetry": "A′", "area_percent_of_strongest": 20, "kinetic_energy_and_motion": "O 92%; stretches W–O"}, {"frequency_cm-1": 645, "symmetry": "A′", "area_percent_of_strongest": 30, "kinetic_energy_and_motion": "O 98%; stretches W–O"}, {"frequency_cm-1": 679, "symmetry": "A′", "area_percent_of_strongest": 14, "kinetic_energy_and_motion": "O 91%; stretches W–O"}, {"frequency_cm-1": 686, "symmetry": "A″", "area_percent_of_strongest": 8, "kinetic_energy_and_motion": "O 98%; stretches W–O"}, {"frequency_cm-1": 741, "symmetry": "A′", "area_percent_of_strongest": 22, "kinetic_energy_and_motion": "O 98%; stretches W–O"}], "optical_modes_by_where_symmetry_allows_them": {"Raman and infrared": "21A′ + 15A″"}, "mean_electronic_permittivity": 5.55}, "structure": {"cell": {"a": 11.528, "b": 5.834, "c": 5.065, "beta": 105.64}, "sites": [["Ca", "2a", 0, 0, 0], ["Ca", "2a", 0.4416, 0, 0.3269], ["W", "2a", 0.714, 0, 0.0996], ["W", "4b", 0.2142, 0.2694, 0.6687], ["O", "2a", 0.1162, 0, 0.7185], ["O", "2a", 0.3082, 0, 0.5777], ["O", "2a", 0.5797, 0, 0.7378], ["O", "2a", 0.8195, 0, 0.5308], ["O", "4b", 0.117, 0.2771, 0.2647], ["O", "4b", 0.3333, 0.2698, 0.0352]], "relaxed_in": "r²SCAN+U (U = 3 eV on W)", "starting_structure": "a calculated one from the Open Quantum Materials Database"}, "ground_state": {"method": "r²SCAN+U", "program": "dft", "energy_above_hull_meV_per_atom": 170, "magnetic_order": "none"}, "notes_on_the_results": {"notes": ["The line at 337 cm⁻¹ is 69% as strong as the strongest, so the calculation's error could make them change places.", "In the vibration at 556 cm⁻¹, with the largest move of an atom taken as 0.1 Å, the first-order changes of length include −0.05 to +0.07 Å for W–O (1.99 to 2.19 Å long, and changing most at 2.03) and −0.11 to +0.04 Å for Ca–O (2.20 to 2.49 Å long, and changing most at 2.24).", "For the three strongest lines, the sites with at least 15% of the kinetic energy are: O2 (45%), O4 (21%) and O5 (17%) in the A′ line at 556 cm⁻¹; W2 (37%), O2 (21%) and Ca1 (15%) in the A′ line at 337 cm⁻¹; O5 (61%) in the A′ line at 530 cm⁻¹. An element's sites are numbered in the structure's order.", "With a least direct gap of only 1.46 eV in r²SCAN, the Raman strengths are rough, and in our test a gap of 1.2 eV gave ZnO the wrong strongest line. They grow fast as a gap narrows, so any error in the gap shows in them, and a laser of 2.33 eV that is near the real gap, or above it, gives other strengths, by resonance.", "Polar modes are given at their transverse frequencies, with only the Raman area that is scattered within about 15 cm⁻¹ of those. Their longitudinal and oblique waves scatter at other frequencies, up to 777 cm⁻¹, and are left out of the lines, the total and the shares.", "The remaining notes are on the crystal's structure and ground state.", "The lowest calculated mixture of competing phases rests on the fitted energy of W, with which that metal's compounds are usually off by 0.1 eV for each of its atoms, and seldom by over 0.3. Alloys and other metal-rich compounds of W are left out in r²SCAN+U, and one of them might lower the mixture."]}, "run_times": {"this_property": ["r²SCAN+U DFPT Γ-point phonons, permittivity and Born charges with their ground state (13 atoms, 96 k-points, further k-points of its own for the field's response): 55 s on 16 vCPUs (AMD EPYC).", "r²SCAN DFPT Raman tensors and χ⁽²⁾ with their ground state (13 atoms, 80 k-points, 150-point k-mesh for the density and further k-points of its own for the field's response): 1.8 min on 16 vCPUs (AMD EPYC).", "r²SCAN single point, 2 runs (13 atoms): 11 s (60 k-points) and 22 s (256 k-points) on 4 vCPUs (AMD EPYC).", "r²SCAN single point with band energies, 2 runs (13 atoms, 256 k-points): 16 s (bands at 84 k-points) and 24 s (bands at 118 k-points) on 16 vCPUs.", "Together these used 56 vCPU-minutes."]}}